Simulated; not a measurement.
{"formula": "ErPO4", "space_group": "I4_1/amd", "property": "the phonon spectrum, its stability, and the vibrational entropy and zero-point energy", "method": {"name": "harmonic phonons, starting from the crystal as relaxed in r²SCAN", "program": "dft", "settings": {"functional": "r2SCAN"}, "run_in": "r²SCAN", "as_run": ["Harmonic phonons with r²SCAN, by frozen waves at 4 distinct wavevectors, interpolated by phonopy from a superlattice that is at least 11 Å across. The LO–TO splitting is from Born charges and ε∞ found by perturbation theory with r²SCAN."], "by_quantity": ["standard entropy: r²SCAN, harmonic, at 298 K", "heat capacity: r²SCAN, harmonic, at constant volume, at 298 K", "highest phonon at Γ without LO–TO splitting: r²SCAN, harmonic"], "in_general": "Force constants come from frozen waves, after relaxing the crystal again if the functional is another, and the LO–TO splitting from Born charges. Anharmonicity is left out, so a structure that heat keeps stable can have imaginary modes. Soft modes depend strongly on the cell, and therefore on the functional. Nine in ten simple crystals' entropies lie within 6% of measured ones (76 tests; CRC Handbook; Robie and Hemingway, 1995). The DFT code gives the forces and Born charges. Our own scripts find the force constants and frequencies at the calculated wavevectors. phonopy interpolates between them, and the scripts sum over its modes.", "caveats": ["Our PAW files hold the 4f electrons of Er in the core, as those of a trivalent ion, so its 4f moments and levels are left out unless a method treats that shell by name."]}, "notes": ["Harmonic phonons with r²SCAN, by frozen waves at 4 distinct wavevectors, interpolated by phonopy from a superlattice that is at least 11 Å across. The LO–TO splitting is from Born charges and ε∞ found by perturbation theory with r²SCAN.", "Dispersion: every mode's frequency in cm⁻¹ along three lines from Γ, in the reciprocal axes of the conventional cell, up to the wave that doubles the primitive cell. A point with * is interpolated. At ζ = 0 the modes have the field of a long wave along that line."], "values": {"has_no_imaginary_phonon_by_r²SCAN": true, "lowest_optical_phonon_at_Γ_(negative_if_imaginary)_by_r²SCAN_in_cm⁻¹": 119, "highest_phonon_at_Γ_without_the_LO_shift_by_r²SCAN_in_cm⁻¹": 1066, "lowest_phonon_among_the_waves_that_double_the_cell_(negative_if_imaginary)_by_r²SCAN_in_cm⁻¹": 61, "most_imaginary_phonon_(negative_or_0_if_there_is_none)_by_r²SCAN_in_cm⁻¹": 0, "top_of_the_phonon_spectrum_by_r²SCAN_in_cm⁻¹": 1192, "mean_phonon_frequency_by_r²SCAN_in_cm⁻¹": 483, "ratio_of_the_lowest_phonon_gap's_upper_edge_to_its_lower_(1_if_there_is_no_gap)_by_r²SCAN": 1.16, "zero-point_energy_by_r²SCAN_in_meV_per_atom": 89.8, "vibrational_entropy_at_298_K_by_r²SCAN_in_J/(K·mol_of_atoms)": 16.3, "harmonic_heat_capacity_at_298_K_by_r²SCAN_in_J/(K·mol_of_atoms)": 16.4}, "structure": {"origin_choice": 2, "cell": {"a": 6.835, "c": 5.971}, "sites": [["Er", "4a", 0, 0.75, 0.125], ["P", "4b", 0, 0.25, 0.375], ["O", "16h", 0, 0.0741, 0.2138]], "relaxed_in": "r²SCAN", "starting_structure": "a measured one from the Crystallography Open Database"}, "notes_on_the_results": {"notes": ["Stability: no mode is imaginary at the wavevectors that were calculated, and the interpolation finds none between them, though it can miss a weak instability to a uniform strain.", "At Γ the optical modes are at 119, 134 (×2), 143, 187 (×2), 203 (×2), 239, 268, 302 (×2), 312, 327, 342 (×2), 418, 486, 513 (×2), 559, 575 (×2), 632, 656, 988, 993 (×2), 1003, 1024 (×2), 1064 and 1066 cm⁻¹. That is without the field of a longitudinal wave, with which the highest is 1192 cm⁻¹. No mode elsewhere is higher.", "On the zone's boundary, where a wave doubles the cell, the lowest mode at each point is 61 cm⁻¹ at q = (0, 0, 1), 83 cm⁻¹ at q = (1/2, 0, 1/2) and 106 cm⁻¹ at q = (1/2, 1/2, 0). The softest has 76% of its kinetic energy on Er and 16% on O, and moves the atoms mostly perpendicular to c. Er moves furthest. Here q is in the reciprocal axes of the conventional cell.", "Branches, with each element's share of their kinetic energy: 20 from 0 to 418 cm⁻¹ (60% O, 30% Er, 10% P); 6 from 486 to 581 cm⁻¹ (83% O, 16% P); 2 from 632 to 680 cm⁻¹ (73% O, 27% P); 8 from 980 to 1192 cm⁻¹ (69% O, 30% P). The widest gap between them spans 300 cm⁻¹. The lowest gap runs from 418 to 486 cm⁻¹, and the frequency of its upper edge is 1.16 times that of its lower edge.", "The mean frequency is 483 cm⁻¹. By element it is 148 for Er, 656 for P and 523 for O. At 298 K the root-mean-square displacement along one axis, averaged over all directions, is 0.059 Å for Er, 0.058 Å for P and 0.079 Å for O.", "The zero-point energy is 89.8 meV per atom, and the vibrational free energy, with it, is 67 meV per atom at 298 K, −6 at 600 K and −155 at 1000 K. At 298 K the entropy is 16.3 and the heat capacity at constant volume 16.4 J/(K·mol of atoms), which is 66% of 3R. These leave out anharmonicity and thermal expansion.", "Along (ζ, 0, 0), ζ = 0: 0 (×3), 119, 134 (×2), 143, 187 (×2), 203, 239, 268, 271, 302 (×2), 312, 327, 342, 356, 418, 486, 514, 532, 559, 575 (×2), 632, 656, 988, 993, 1003, 1024 (×2), 1064, 1066, 1124; ζ = 1/2*: 46, 91, 125, 136, 137, 140, 169, 196, 204, 208, 226, 239, 278, 289, 304, 310, 320, 326, 354, 393, 512, 517, 533, 549, 562, 580, 644, 657, 986, 989, 994, 1020, 1032, 1061, 1083, 1117; ζ = 1: 61 (×2), 120 (×2), 149 (×2), 199 (×2), 217 (×2), 220 (×2), 287 (×2), 308 (×2), 322 (×2), 363 (×2), 512 (×2), 527 (×2), 581 (×2), 651 (×2), 984 (×2), 990 (×2), 1042 (×2), 1111 (×2).", "Along (ζ, ζ, 0), ζ = 0: as above; ζ = 1/4*: 68, 76, 90, 128, 130, 147, 150, 196, 198, 202, 231, 255, 272, 296, 303, 306, 330, 334, 349, 405, 503, 525, 540, 548, 560, 574, 640, 655, 985, 997, 997, 1018, 1047, 1066, 1066, 1115; ζ = 1/2: 106 (×2), 125 (×2), 146 (×2), 185 (×2), 213 (×2), 224 (×2), 284 (×2), 312 (×2), 314 (×2), 375 (×2), 527 (×2), 541 (×2), 561 (×2), 650 (×2), 988 (×2), 1007 (×2), 1067 (×2), 1087 (×2).", "Along (0, 0, ζ), ζ = 0: 0 (×3), 119, 134 (×2), 143, 187 (×2), 203 (×2), 239, 302 (×2), 312, 327, 342 (×2), 377, 418, 486, 514 (×2), 559, 575 (×2), 656, 666, 988, 993 (×2), 1003, 1024 (×2), 1066, 1192; ζ = 1/2*: 80 (×2), 117 (×2), 150, 161, 174, 181 (×2), 210 (×2), 247, 292, 302 (×2), 312, 338, 351 (×2), 400, 492, 517 (×2), 525, 565 (×2), 663, 679, 993, 994, 999 (×2), 1020 (×2), 1052, 1181; ζ = 1: 61 (×2), 120 (×2), 149 (×2), 199 (×2), 217 (×2), 220 (×2), 287 (×2), 308 (×2), 322 (×2), 363 (×2), 512 (×2), 527 (×2), 581 (×2), 651 (×2), 984 (×2), 990 (×2), 1042 (×2), 1111 (×2)."]}, "run_times": {"this_calculation": ["r²SCAN single point, 28 runs: from 9 s (12 atoms, 4×4×4 k-mesh) to 44 s (24 atoms, 32 k-points) on 4 vCPUs (Intel Xeon), summing to 15 min.", "r²SCAN DFPT permittivity and Born charges with their ground state (12 atoms, 4×4×4 k-mesh): 77 s on 4 vCPUs (Intel Xeon).", "phonopy, phonon spectrum and thermal properties from given force constants (12 atoms): 5 s on 4 vCPUs (AMD EPYC).", "phonopy, phonon dispersion from given force constants (12 atoms): 1 s on 4 vCPUs (AMD EPYC).", "Together these used 66 vCPU-minutes."]}}